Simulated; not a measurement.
{"formula": "Sc3Pd2Ge4", "space_group": "C2/m", "property": "Bader charges", "method": {"name": "r²SCAN, with Bader's analysis of the density", "program": "our DFT code", "known_error": "In our tests on over 100 crystals, our DFT code's and VASP's mean charges of an element differed by 0.01 e in the median, and by about 0.3 e at most, in perchlorates, where our DFT code's match a calculation with all the electrons."}, "notes": ["Sites are numbered by element in the order of the structure's list, and are given only where an element's atoms differ by 0.05 e or more.", "A Bader charge is not an oxidation state: in a salt it's usually smaller, and in an alloy it also counts how the atoms share the space.", "Our own script averages the atoms' charges, and gives any maximum of the density on a bond between two like atoms of a non-metal or metalloid to those atoms.", "Electrons between the atoms, as in an electride, count as an atom's unless the density has a maximum there."], "structure": {"cell": {"a": 10.539, "b": 4.082, "c": 7.94, "beta": 109.44}, "sites": [["Sc", "2a", 0, 0, 0], ["Sc", "4i", 0.372, 0, 0.3076], ["Pd", "4i", 0.3091, 0, 0.6368], ["Ge", "4i", 0.0676, 0, 0.3924], ["Ge", "4i", 0.2965, 0, 0.9402]], "relaxed_in": "r²SCAN", "starting_structure": "a calculated one from the Alexandria database"}, "values": {"mean_charges_e": {"Sc": 1.57, "Pd": -0.8, "Ge": -0.77}, "charges_of_unlike_sites_e": {"Ge1": -0.65, "Ge2": -0.89}, "mean_basin_volumes_Å3": {"Sc": 11.7, "Pd": 19.6, "Ge": 21.7}}, "ground_state": {"method": "r²SCAN", "program": "our DFT code", "energy_above_hull_meV_per_atom": 53, "magnetic_order": "none"}, "run_times": {"this_property": ["Our DFT code, r²SCAN single point with Bader charges (9 atoms, 576 k-points): 17 s on 16 vCPUs (AMD EPYC)."]}}